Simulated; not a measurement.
{"formula": "TlAuPaTe3", "space_group": "P2_1/m", "property": "refractive index and optical absorption", "method": {"name": "r²SCAN+rVV10 by independent particles, moved to HSE06's gap, without excitons, local fields, phonons or spin–orbit coupling", "program": "dft", "known_error": "In our test on PbTe, whose gap spin–orbit coupling nearly closes, this method falsely made it a solar cell of 28% efficiency."}, "notes": ["Spin–orbit coupling, which is left out, splits a partly filled f shell, and may change the gap and this spectrum markedly.", "The onsets share the error of HSE06's gap. We have no test on such magnets, and in our tests on four magnetic dioxides of actinides HSE06 missed the measured gap by 0.3 eV on average.", "The remaining notes are on the crystal's structure and ground state.", "Few compounds of Pa have been made, so a missing competing phase is likelier than usual.", "A partly filled 5f shell has several states in r²SCAN, and a calculation can end in one that is up to 0.1 eV per atom above the lowest, with another gap and another ranking of the magnetic orders.", "With moments on an open 5f shell, the gap in r²SCAN+rVV10 was typically one to two thirds of HSE06's in our tests, both without spin–orbit coupling, which may narrow them.", "With spin–orbit coupling a gap in r²SCAN+rVV10 is usually too narrow, so it needn't be nearer the real one than the gap without.", "r²SCAN+rVV10 can choose the wrong magnetic order, or give one to a crystal that really has none."], "caution": "Some of these results are doubtful; see the notes after them.", "structure": {"cell": {"a": 9.334, "b": 4.4, "c": 10.059, "beta": 107.59}, "sites": [["Tl", "2e", 0.2019, 0.25, 0.2495], ["Au", "2e", 0.092, 0.25, 0.5946], ["Pa", "2e", 0.6876, 0.25, 0.1697], ["Te", "2e", 0.0978, 0.25, 0.8721], ["Te", "2e", 0.5538, 0.25, 0.8416], ["Te", "2e", 0.7595, 0.25, 0.4824]], "relaxed_in": "r²SCAN+rVV10", "starting_structure": "a calculated one from the Alexandria database"}, "values": {"refractive_index_at_long_wavelengths": 3.23, "electronic_permittivity": 10.4, "refractive_index_at_589_nm": 3.92, "refractive_index_at_589_nm_by_polarisation": {"at 5° from a": 3.61, "at 6° from b": 3.9, "nearly perpendicular to the ab plane": 4.23}, "birefringence_at_long_wavelengths": 0.283, "birefringence_at_589_nm": 0.62, "abbe_number": null, "onset_of_direct_absorption_at_1_per_μm_eV": 1.17, "onset_above_band_gap_eV": 0.11, "onset_of_direct_absorption_at_10_per_μm_eV": 2.22, "direct_absorption_at_589_nm_per_μm": 7.5, "efficiency_of_an_ideal_solar_cell_0.5_μm_thick_by_direct_absorption_percent": 28.3}, "ground_state": {"method": "r²SCAN+rVV10", "program": "dft", "energy_above_hull_meV_per_atom": 27, "magnetic_order": "antiferromagnetic"}, "notes_on_the_results": {"notes": ["Spin–orbit coupling takes much of r²SCAN+rVV10's gap, so this spectrum, which lacks it, may be far from the real one.", "Every transition is moved up by 0.51 eV, which makes the least direct gap 1.08 eV, as in HSE06. The band gap in HSE06 is 1.06 eV, and without phonons nothing is absorbed between the two.", "The transition across r²SCAN+rVV10's least direct gap is forbidden or nearly so: its Kane energy 2|p|²/m is under 0.01 eV. The first transition at that point whose mean Kane energy is 1 eV or more lies 1.93 eV higher.", "Some polarisation reaches 1 per μm at 1.12 eV, and at 1.69 eV all of them do, a spread of 0.57 eV. The first polarisation lies at 44° from c and the last at 13° from a, 76° apart.", "Up to 8 eV, the mean ε₂, smoothed by 0.1 eV, has peaks of 1.7 at 1.4 eV and 14 at 3.3 eV.", "Light of 589 nm lies above the direct gap, so the index there is the real part of a complex one, which we haven't tested and which can change fast with the wavelength. The mean index rises by 0.3659 from 656 to 486 nm, for an Abbe number of 8.0, which doesn't count, since the crystal absorbs at or near those wavelengths.", "Sunlight (AM1.5G) offers 45.3 mA/cm² above the band gap of 1.06 eV, of which a film 500 nm thick on a mirror, with no reflection at its front, absorbs 40.3. With only the radiative loss of a perfect absorber with that gap, a film's efficiency would be 28.3%.", "In a magnet one shift for all transitions is crude, and those within an ion's own shell, which colour many such crystals, are missing. With Tl and Pa, spin–orbit coupling could lower the edge by anything from almost nothing to about 1.2 eV, and no value from this spectrum is corrected for that. If p, d or f levels of Tl, Au, Pa and Te form a band edge, spin–orbit coupling mixes them, which can brighten a weak or forbidden transition, though not one that parity forbids, and can shrink the spread between polarisations. r²SCAN+rVV10 misplaces the f levels of Pa, so the transitions from or to them are unreliable.", "The remaining notes are on the crystal's structure and ground state.", "The ground state's moments on protactinium are the spins alone, without the orbital moments that spin–orbit coupling brings. The real moments on protactinium, and their order, may be quite different, or they may vanish.", "Against the structure on which the magnetic orders were first compared, the lowest one's relaxation strains the crystal by up to 2.2% and shifts atoms by up to 0.07 Å."]}, "run_times": {"this_property": ["HSE06 single point with band energies (24 atoms, 12 k-points, bands at 7 k-points, spin-polarised): 3.0 h on 32 vCPUs (Intel Xeon).", "PBEsol+U single point, with its SCF unconverged (24 atoms, 4 k-points, spin-polarised): 4.2 min on 4 vCPUs (Intel Xeon).", "PBEsol+U single point (24 atoms, 4 k-points, spin-polarised): 18 min on 16 vCPUs (Intel Xeon).", "PBEsol+U single point (24 atoms, 4 k-points, spin-polarised): 55 s on 4 vCPUs (Intel Xeon).", "PBEsol+U search for the lowest filling of the orbitals (24 atoms, 4 k-points, spin-polarised, light settings): 12 min on 4 vCPUs (Intel Xeon).", "HSE06 single point with band energies, with its SCF unconverged, 2 runs (24 atoms, 12 k-points, bands at 7 k-points, spin-polarised): 12 to 20 min each on 32 vCPUs (Intel Xeon).", "r²SCAN+rVV10 single point with independent-particle optics (24 atoms, 150 k-points, 183 empty bands, k·p interpolation between the k-points, spin-polarised): 4.1 h on 32 vCPUs (Intel Xeon).", "r²SCAN+rVV10 single point with independent-particle optics (24 atoms, 150 k-points, 1 k-point for the optics, 87 empty bands, spin-polarised): 32 min on 16 vCPUs (Intel Xeon).", "Together these used 262 vCPU-hours."]}}